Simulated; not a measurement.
{"formula": "Eu5In2Sb6", "space_group": "Pbam", "property": "Mössbauer parameters", "of": {"nucleus": "151Eu"}, "method": {"name": "r²SCAN+rVV10", "program": "dft", "known_error": "In our tests its isomer shifts missed 26 measured ones by 1.3 mm/s on average, of a range of 14."}, "notes": ["The parameters are for atoms at rest. Velocities are for the γ ray of 21.54 keV. The coupling is eQVzz, for the ground level's tabulated quadrupole moment Q of +903 mb (Stone, IAEA, INDC(NDS)-0833, 2021). A site's number counts its element's sites in the structure's order.", "The isomer shift is against EuF₃, from the density at the nucleus by a straight line that is fitted to the measured shifts of 26 sites. It spreads the shifts of Eu(II) about half as widely again as they are measured. For Eu(III) it has held only in oxides and a fluoride. Beside Cl and Br, r²SCAN left that ion partly divalent, and its shift 4 mm/s too low. We haven't compared this nucleus's calculated couplings with measured ones.", "Spin–orbit coupling is left out, which can move the gradients at and beside Eu, In and Sb. In our tests it moved some heavy elements' by next to nothing, and Bi's in Bi₂Se₃ by over half.", "The gradients are those of the magnetic state, whose order, uneven filling of the orbitals or slight distortion can give a site a gradient or an asymmetry that the structure's symmetry forbids.", "In a metal, Eu that is really trivalent or of intermediate valence can come out too nearly divalent, with a shift that is several mm/s too low.", "The remaining notes are on the crystal's structure and ground state.", "r²SCAN can make the volume of a compound of divalent Eu 5% too small."], "caution": "The crystal's structure or ground state is in some doubt; see the notes after the results.", "values": {"sites": {"Eu1": {"isomer_shift_mm_per_s": -9.5, "quadrupole_coupling_mm_per_s": 6.41, "Vzz_1e21_V_per_m2": 5.1, "asymmetry": 0.23, "Vzz_axis": "along c"}, "Eu2": {"isomer_shift_mm_per_s": -10.0, "quadrupole_coupling_mm_per_s": -7.1, "Vzz_1e21_V_per_m2": -5.65, "asymmetry": 0.34, "Vzz_axis": "at 30° to its shortest bond (to Sb)"}, "Eu3": {"isomer_shift_mm_per_s": -11.1, "quadrupole_coupling_mm_per_s": 8.14, "Vzz_1e21_V_per_m2": 6.48, "asymmetry": 0.56, "Vzz_axis": "at 70° to its shortest bond (to Sb)"}}, "mean_isomer_shift_mm_per_s": -10.3}, "structure": {"cell": {"a": 12.256, "b": 14.623, "c": 4.574}, "sites": [["Eu", "2a", 0, 0, 0], ["Eu", "4g", 0.0846, 0.2484, 0], ["Eu", "4g", 0.1683, 0.5196, 0], ["In", "4h", 0.1679, 0.7168, 0.5], ["Sb", "4g", 0.1685, 0.8314, 0], ["Sb", "4h", 0.0287, 0.4006, 0.5], ["Sb", "4h", 0.1525, 0.0923, 0.5]], "relaxed_in": "r²SCAN+rVV10", "starting_structure": "a measured one from the Crystallography Open Database"}, "ground_state": {"method": "r²SCAN+rVV10", "program": "dft", "energy_above_hull_meV_per_atom": 0, "magnetic_order": "ferromagnetic", "kind_of_order_is_decided_in_this_method": false}, "notes_on_the_results": {"notes": ["No hyperfine field is given, since in our tests at Eu and Gd its contact part was 3 to 8 times the whole measured field.", "The remaining notes are on the crystal's structure and ground state.", "The magnetic order is undecided, since the lowest states are too close to rank with confidence.", "r²SCAN puts europium's filled 4f states too high, which often closes a gap, and then makes its magnetic order unreliable. In that functional the crystal's electrons nearly fill whole bands, so the real one may well be a semiconductor.", "Spin–orbit coupling takes the ground state's density of states at the Fermi level from 0.24 to 0.62 per eV per atom. So large a change may come from a sharp peak, and is then unreliable.", "r²SCAN+rVV10 can choose the wrong magnetic order in a metal."]}, "run_times": {"this_property": ["r²SCAN+rVV10 single point with electric field gradients, 2 runs (26 atoms, spin-polarised): 2.6 min (72 k-points) and 6.0 min (144 k-points) on 16 vCPUs (AMD EPYC)."]}}